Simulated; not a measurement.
{"formula": "Ag2CdSiTe2Se2", "space_group": "C2", "property": "infrared spectrum", "method": {"name": "r²SCAN+rVV10, from the harmonic vibrations at Γ and the Born charges, with the response to a field in r²SCAN", "program": "dft", "known_error": "In our tests of r²SCAN on 200 measured infrared and Raman lines of 41 crystals, half of the frequencies were within 1.6% and nine in ten within 7%, soft ones worst, but no intensity was compared with a measurement."}, "notes": ["By symmetry, the optical modes are 10A + 11B, seen in both Raman and infrared spectra.", "Only a few kinds of bond are examined in naming a mode's motion, so it may also stretch others.", "The lines are at their harmonic, transverse frequencies. Stability away from Γ wasn't calculated. Intensities are areas, averaged over directions and for a mole of the formula as it's written. A relative one has the largest as 100. Brackets give the direction of the field that is absorbed. Only the main shares of the kinetic energy are given.", "The values leave out spin–orbit coupling.", "The remaining notes are on the crystal's structure and ground state.", "r²SCAN+rVV10 puts Cu's and Ag's filled d levels too high, so such a compound's gap is typically 0.6 to 1.1 eV too narrow, and can close.", "With spin–orbit coupling a gap in r²SCAN+rVV10 is usually too narrow, so it needn't be nearer the real one than the gap without."], "caution": "Some of these results are doubtful; see the notes after them.", "values": {"infrared_active_lines": 21, "strongest_line_cm-1": 401, "its_intensity_km_per_mol": 350, "total_intensity_km_per_mol": 1428, "highest_polar_longitudinal_frequency_cm-1": 413, "lines": [{"frequency_cm-1": 26, "symmetry": "B (⊥ b)", "relative_intensity": 0, "raman_active": true, "kinetic_energy": "Ag 33%, Cd 30%, Te 25%"}, {"frequency_cm-1": 28, "symmetry": "A (∥ b)", "relative_intensity": 0, "raman_active": true, "kinetic_energy": "Ag 37%, Cd 27%, Te 26%"}, {"frequency_cm-1": 37, "symmetry": "A (∥ b)", "relative_intensity": 0, "raman_active": true, "kinetic_energy": "Ag 69%, Se 20%"}, {"frequency_cm-1": 58, "symmetry": "B (⊥ b)", "relative_intensity": 1, "raman_active": true, "kinetic_energy": "Ag 67%, Te 17%"}, {"frequency_cm-1": 59, "symmetry": "A (∥ b)", "relative_intensity": 0, "raman_active": true, "kinetic_energy": "Ag 71%, Te 17%"}, {"frequency_cm-1": 64, "symmetry": "B (⊥ b)", "relative_intensity": 1, "raman_active": true, "kinetic_energy": "Cd 55%, Se 17%"}, {"frequency_cm-1": 111, "symmetry": "B (⊥ b)", "relative_intensity": 10, "raman_active": true, "kinetic_energy": "Ag 57%, Te 37%"}, {"frequency_cm-1": 117, "symmetry": "A (∥ b)", "relative_intensity": 25, "raman_active": true, "kinetic_energy": "Ag 33%, Te 32%, Cd 25%"}, {"frequency_cm-1": 122, "symmetry": "B (⊥ b)", "relative_intensity": 33, "raman_active": true, "kinetic_energy": "Ag 36%, Cd 24%, Se 22%"}, {"frequency_cm-1": 133, "symmetry": "B (⊥ b)", "relative_intensity": 2, "raman_active": true, "kinetic_energy": "Te 56%, Se 34%"}, {"frequency_cm-1": 133, "symmetry": "A (∥ b)", "relative_intensity": 6, "raman_active": true, "kinetic_energy": "Te 77%"}, {"frequency_cm-1": 144, "symmetry": "A (∥ b)", "relative_intensity": 0, "raman_active": true, "kinetic_energy": "Te 60%, Ag 23%"}, {"frequency_cm-1": 148, "symmetry": "B (⊥ b)", "relative_intensity": 4, "raman_active": true, "kinetic_energy": "Te 34%, Se 31%, Cd 27%"}, {"frequency_cm-1": 159, "symmetry": "B (⊥ b)", "relative_intensity": 6, "raman_active": true, "kinetic_energy": "Se 49%, Ag 23%, Te 18%"}, {"frequency_cm-1": 167, "symmetry": "A (∥ b)", "relative_intensity": 15, "raman_active": true, "kinetic_energy": "Se 81%"}, {"frequency_cm-1": 172, "symmetry": "B (⊥ b)", "relative_intensity": 15, "raman_active": true, "kinetic_energy": "Se 68%, Cd 16%"}, {"frequency_cm-1": 177, "symmetry": "A (∥ b)", "relative_intensity": 2, "raman_active": true, "kinetic_energy": "Se 60%, Ag 28%"}, {"frequency_cm-1": 186, "symmetry": "A (∥ b)", "relative_intensity": 0, "raman_active": true, "kinetic_energy": "Se 69%, Te 26%"}, {"frequency_cm-1": 338, "symmetry": "B (⊥ b)", "relative_intensity": 88, "raman_active": true, "kinetic_energy": "Si 89%"}, {"frequency_cm-1": 355, "symmetry": "A (∥ b)", "relative_intensity": 98, "raman_active": true, "kinetic_energy": "Si 84%", "motion": "stretches Si–Se"}, {"frequency_cm-1": 401, "symmetry": "B (⊥ b)", "relative_intensity": 100, "raman_active": true, "kinetic_energy": "Si 84%, Se 15%", "motion": "stretches Si–Se"}]}, "structure": {"cell": {"a": 13.541, "b": 6.044, "c": 6.004, "beta": 114.75}, "sites": [["Ag", "4c", 0.2487, 0, 0.2842], ["Cd", "2a", 0, 0.533, 0], ["Si", "2b", 0, 0.051, 0.5], ["Te", "4c", 0.1277, 0.8039, 0.8387], ["Se", "4c", 0.1102, 0.253, 0.3738]], "relaxed_in": "r²SCAN+rVV10", "starting_structure": "a calculated one from the Open Quantum Materials Database"}, "ground_state": {"method": "r²SCAN+rVV10", "program": "dft", "energy_above_hull_meV_per_atom": 60, "magnetic_order": "none"}, "notes_on_the_results": {"notes": ["The second strongest line, at 355 cm⁻¹, is 98% as strong as the strongest, so a small error could make them change places.", "The Born charges, as means over directions and each element's atoms, are 1.15 for Ag, 2.40 for Cd, 2.59 for Si, −1.54 for Te and −2.10 for Se. A line's dipole needn't follow from the mean Born charges, since their principal values run from 1.64 to 2.81 for Cd, from −2.37 to −0.88 for Te and from −3.21 to −1.34 for Se."]}, "run_times": {"this_property": ["r²SCAN+rVV10 finite-difference Γ-point phonons with their ground state (8 atoms, 96 k-points): 8.3 min on 4 vCPUs (Intel Xeon).", "r²SCAN DFPT permittivity and Born charges with their ground state (8 atoms, 96 k-points, 320-point k-mesh for the density and further k-points of its own for the field's response): 3.1 min on 4 vCPUs (AMD EPYC 9R05).", "Together these used 46 vCPU-minutes."]}}